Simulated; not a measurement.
{"formula": "SrAg2Si2", "space_group": "I4/mmm", "property": "electric field gradients and quadrupole couplings", "method": {"name": "r²SCAN", "program": "dft", "known_error": "In our tests on 74 crystals, 83 quadrupole couplings of various elements lay typically 10% from the measured ones, and within 25% four times in five, though small ones can be far off."}, "notes": ["The gradients are for atoms at rest. Vzz is the tensor's principal value of largest size. A coupling is the size of eQVzz/h, for the isotope's tabulated quadrupole moment Q (Stone, IAEA, INDC(NDS)-0833, 2021)."], "caution": "Some of these results are doubtful; see the notes after them.", "values": {"sites": {"Sr": {"Vzz_1e21_V_per_m2": 2.08, "asymmetry": 0.0, "Vzz_axis": "along c", "isotope": "87Sr", "quadrupole_coupling_size_MHz": 15.4, "highest_NQR_line_MHz": 2.56}, "Ag": {"Vzz_1e21_V_per_m2": -1.26, "asymmetry": 0.0}, "Si": {"Vzz_1e21_V_per_m2": -0.1, "asymmetry": 0.0}}}, "structure": {"cell": {"a": 4.386, "c": 10.506}, "sites": [["Sr", "2a", 0, 0, 0], ["Ag", "4d", 0, 0.5, 0.25], ["Si", "4e", 0, 0, 0.3891]], "relaxed_in": "r²SCAN", "starting_structure": "a measured one from the Crystallography Open Database"}, "ground_state": {"method": "r²SCAN", "program": "dft", "energy_above_hull_meV_per_atom": 9, "magnetic_order": "none"}, "notes_on_the_results": {"notes": ["At Ag and Si, a coarser mesh of k-points may change the gradient by up to a quarter, or by 0.04 × 10²¹ V/m² where it is small."]}, "run_times": {"this_property": ["r²SCAN single point with electric field gradients, 2 runs (5 atoms): 12 s (1,944 k-points) and 20 s (4,000 k-points) on 4 vCPUs (AMD EPYC)."]}}